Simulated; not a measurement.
{"formula": "RbNaTlBi", "space_group": "R3m", "property": "orbital make-up of the electronic states", "method": {"name": "r²SCAN+rVV10, with Löwdin's projections of the states", "program": "our DFT code", "known_error": "In our tests on 61 crystals, our DFT code and VASP agreed within 0.05 eV on a centre and 1 point on a share nine times in ten, but another choice of orbitals often changes a share by 10 to 60% of itself, and typically moves a centre by 0.1 eV, or by 0.3 for an early metal's d and 0.7 for a metal's p."}, "notes": ["Our DFT code projects the states on free atoms' orbitals, made orthogonal by Löwdin's method, and our own script averages over energy, so counts and shares are approximate.", "A shell's centre is the mean energy of the middle 80% of its filled states, over all its element's atoms, and its marks are the means around their 10% and 90% points. Its count includes its share of the bonds, so a formally empty shell has one too.", "Energies are from the valence-band top, and states are counted down to −17 eV. A shell may have gaps between its marks, so its centre is a mean and needn't be a level. Weight in a distant band can pull a mark far out, and the centre too.", "The shares of the highest filled and the lowest empty state are means over any states that are degenerate with them. Those within 0.3 eV can differ, since a flatter band nearby can outweigh that state.", "The rest of the states lies in shells that aren't named, such as most elements' outer s, or in no orbital, as between the atoms. Most metals' empty p shells aren't projected on, so their neighbours' counts and shares take in part of that weight.", "These states are calculated without spin–orbit coupling, which would split Bi 6p, Rb 4p and Tl 6p, and could mix or swap the make-up of the band edges.", "The remaining notes are on the crystal's structure and ground state.", "The ground state's two gaps alone don't show whether spin–orbit coupling has inverted the bands.", "Without spin–orbit coupling, the gap in r²SCAN+rVV10 of a compound of Pb, Bi or Po can be far wider than the real one, as it is in PbTe and Bi₂Te₃.", "With spin–orbit coupling a gap in r²SCAN+rVV10 is usually too narrow, unless the bands are inverted, so it needn't be nearer the real one than the gap without."], "structure": {"cell": {"a": 5.275, "c": 18.798}, "sites": [["Rb", "3a", 0, 0, 0], ["Na", "3a", 0, 0, 0.4776], ["Tl", "3a", 0, 0, 0.2143], ["Bi", "3a", 0, 0, 0.795]], "relaxed_in": "r²SCAN+rVV10", "starting_structure": "a calculated one from the Alexandria database"}, "values": {"filled_shells": {"Rb 4p": {"electrons_per_atom": 6.0, "centre_eV": -12.11, "lower_mark_eV": -12.2, "upper_mark_eV": -11.9}, "Tl 6s": {"electrons_per_atom": 1.8, "centre_eV": -6.08, "lower_mark_eV": -6.5, "upper_mark_eV": -3.2}, "Tl 6p": {"electrons_per_atom": 1.7, "centre_eV": null, "lower_mark_eV": null, "upper_mark_eV": -0.6}, "Bi 6s": {"electrons_per_atom": 1.8, "centre_eV": -10.02, "lower_mark_eV": -10.6, "upper_mark_eV": -8.6}, "Bi 6p": {"electrons_per_atom": 4.0, "centre_eV": -1.2, "lower_mark_eV": -3.1, "upper_mark_eV": -0.4}}, "shares_within_0.3_eV_of_the_valence_band_top_percent": {"Bi 6p": 75, "Tl 6p": 9, "Tl 6s": 9, "Bi 6s": 1, "the rest": 7}, "shares_within_0.3_eV_of_the_conduction_band_bottom_percent": {"Tl 6p": 56, "Bi 6p": 11, "Bi 6s": 7, "Tl 6s": 4, "the rest": 23}, "shares_of_the_highest_filled_state_percent": {"Bi 6p": 81, "Tl 6s": 11, "Tl 6p": 1, "the rest": 6}, "shares_of_the_lowest_empty_state_percent": {"Tl 6p": 61, "Bi 6s": 7, "Tl 6s": 4, "Bi 6p": 4, "the rest": 25}}, "ground_state": {"method": "r²SCAN+rVV10", "program": "our DFT code", "energy_above_hull_meV_per_atom": 28, "magnetic_order": "none"}, "notes_on_the_results": {"notes": ["Part of Tl 6p lies far down, among the s bands, which pull its lower mark down to −6.5 eV, and can pull its centre too, which comes out at −1.47 eV, so neither is given as a value.", "The highest energy at which Rb 4p holds most of the states is −12.07 eV, and the next band begins 0.15 eV above that."]}, "run_times": {"this_property": ["Our DFT code, r²SCAN+rVV10 single point with density of states (4 atoms, 7×7×7 k-mesh, 13×13×13 k-mesh for the density of states): 20 s on 16 vCPUs (Intel Xeon)."]}}